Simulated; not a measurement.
{"formula": "Sb3O(PO4)3", "space_group": "P2_1/m", "property": "orbital make-up of the electronic states", "method": {"name": "r²SCAN, with Löwdin's projections of the states", "program": "our DFT code", "known_error": "In our tests on 61 crystals, our DFT code and VASP agreed within 0.05 eV on a centre and 1 point on a share nine times in ten, but another choice of orbitals often changes a share by 10 to 60% of itself, and typically moves a centre by 0.1 eV, or by 0.3 for an early metal's d and 0.7 for a metal's p."}, "notes": ["Our DFT code projects the states on free atoms' orbitals, made orthogonal by Löwdin's method, and our own script averages over energy, so counts and shares are approximate.", "A shell's centre is the mean energy of the middle 80% of its filled states, over all its element's atoms, and its marks are the means around their 10% and 90% points. Its count includes its share of the bonds, so a formally empty shell has one too.", "What a shell has below the lowest energy that is counted, as in the 2s bands of N, O and F, is left out, so its count can be short.", "Energies are from the valence-band top, and states are counted down to −12 eV, or −17 for Sb 5s. A shell may have gaps between its marks, so its centre is a mean and needn't be a level. Weight in a distant band can pull a mark far out, and the centre too.", "The shares of the highest filled and the lowest empty state are means over any states that are degenerate with them. Those within 0.3 eV can differ, since a flatter band nearby can outweigh that state.", "The rest of the states lies in shells that aren't named, such as most elements' outer s, or in no orbital, as between the atoms.", "These states are calculated without spin–orbit coupling, which would split Sb 5p.", "The remaining notes are on the crystal's structure and ground state.", "The gap in r²SCAN is typically 20 to 30% too narrow, by our tests."], "structure": {"cell": {"a": 7.891, "b": 6.607, "c": 11.384, "beta": 91.37}, "sites": [["Sb", "2a", 0, 0, 0], ["Sb", "2e", 0.2493, 0.25, 0.5248], ["Sb", "2e", 0.6582, 0.25, 0.8085], ["P", "2e", 0.2354, 0.25, 0.2244], ["P", "2e", 0.3398, 0.25, 0.8868], ["P", "2e", 0.8391, 0.25, 0.5418], ["O", "2e", 0.0195, 0.25, 0.5979], ["O", "2e", 0.0784, 0.25, 0.1388], ["O", "2e", 0.1695, 0.25, 0.3502], ["O", "2e", 0.4118, 0.25, 0.7569], ["O", "2e", 0.5195, 0.25, 0.9521], ["O", "2e", 0.7116, 0.25, 0.6443], ["O", "2e", 0.874, 0.25, 0.8898], ["O", "4f", 0.1955, 0.5634, 0.5317], ["O", "4f", 0.2409, 0.0588, 0.9107], ["O", "4f", 0.3434, 0.0608, 0.1999]], "relaxed_in": "r²SCAN", "starting_structure": "a calculated one from the Materials Project"}, "values": {"filled_shells": {"Sb 5s": {"electrons_per_atom": 1.4, "centre_eV": -7.23, "lower_mark_eV": -11.6, "upper_mark_eV": -0.7}, "Sb 5p": {"electrons_per_atom": 1.2, "centre_eV": -6.13, "lower_mark_eV": -9.2, "upper_mark_eV": -2.3}, "P 3p": {"electrons_per_atom": 1.1, "centre_eV": -6.46, "lower_mark_eV": -8.8, "upper_mark_eV": -3.7}, "O 2p": {"electrons_per_atom": 5.0, "centre_eV": -4.29, "lower_mark_eV": -8.4, "upper_mark_eV": -1.9}}, "shares_within_0.3_eV_of_the_valence_band_top_percent": {"O 2p": 63, "Sb 5s": 30, "P 3p": 2, "Sb 5p": 1, "the rest": 4}, "shares_within_0.3_eV_of_the_conduction_band_bottom_percent": {"Sb 5s": 28, "Sb 5p": 26, "O 2p": 24, "P 3p": 4, "the rest": 18}, "shares_of_the_highest_filled_state_percent": {"O 2p": 65, "Sb 5s": 30, "P 3p": 2, "the rest": 3}, "shares_of_the_lowest_empty_state_percent": {"Sb 5s": 28, "Sb 5p": 26, "O 2p": 22, "P 3p": 5, "the rest": 19}}, "ground_state": {"method": "r²SCAN", "program": "our DFT code", "energy_above_hull_meV_per_atom": 127, "magnetic_order": "none"}, "run_times": {"this_property": ["Our DFT code, r²SCAN single point with density of states (38 atoms, 48 k-points, 315-point k-mesh for the density of states): 69 s on 16 vCPUs (AMD EPYC)."]}}